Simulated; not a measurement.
{"what": "The passage of one Zr atom through monolayer 1T-HfSe₂ with one Se vacancy in the upper face.", "series": ["Metals through monolayer 1T-HfSe₂ with one Se vacancy in the upper face (the metal changes)", "Zr through openings in monolayer 1T-HfSe₂ (the opening changes)", "Zr through sheets with one chalcogen vacancy in the upper face (the sheet changes)"], "method": "Plane-wave PAW DFT in our DFT code, with a smooth cutoff about 450 eV, Gaussian smearing of 0.01 eV, a dipole correction and a search for lower electronic states at each minimum and top. Structures, and every value that names no other method, are from r²SCAN+rVV10 on Γ alone, at its own lattice constant. The values of HSE06+rVV10, rev-vdW-DF2, RPBE are single points at those structures, and not their own minima or saddles. HSE06's rVV10 has our DFT code's own fitted damping. RPBE has no dispersion. Each value under energies includes the change that r²SCAN+rVV10 gave on a Γ-centred 3×3 k-mesh. The periodic cell is neutral, with one guest, and the sheet free-standing, with no substrate, metal film or field. Energies are static, with no zero-point or thermal terms, and with collinear spin and no spin–orbit coupling.", "search": "The learned potential PET-MAD-S 1.6 proposed the structures: it dropped the atom on up to ten spots of each face (or of one, where they're alike) and put it at 16 random places in the sheet, all within 2.8 Å of the defect's middle, and relaxed 8 ways through, of which 3 had their minima relaxed in DFT. The minima and tops given here were then relaxed in r²SCAN+rVV10, with every atom free and the cell fixed, the tops by a climbing elastic band. The atom was also dropped into the widest channel in r²SCAN+rVV10 itself. The path is the lowest over all those hops, which may be joined through copies by symmetry. Hops that looked far lower than the highest weren't climbed. No path was tried on which the atom stays behind in place of one of the sheet's, so a lower route may exist.", "lab_check": "The barriers are unchecked, as we found no measured one for a metal's passage through a known opening. Against related measurements, mostly on supported sheets or bulk crystals, r²SCAN+rVV10 missed two of our marks. Taking a top under the free atom's energy plus 0.3 eV as passable, it gave 4 of 5 reported outcomes (3 of them inferred with DFT's help), but not the only one that was blocked, Au at bilayer silica. For K on graphene it gave a binding 46% (0.46 eV) stronger, and a height just over 7% lower, than those on graphite, against marks of 25% and 7%. It met our marks on 6 bond lengths in graphene's holes (1.2% off on average; 4 are EXAFS fits of N-doped carbon powders) and on adatoms' sites and magnetism (5 of 6 right, but not Co's site).", "known_errors": "The search can miss a lower path or minimum. A second one, with other random starts and twice the effort, moved 5 of 58 random cases' barriers by over 0.1 eV: one down by 0.4 eV (53%), and four up by 8 to 14%. Another learned potential led DFT to a barrier over 0.1 eV lower in 2 of 27 (by 4 to 5%), and to such a deeper minimum in 1 of 28 (by 7% of its binding). Cells about twice as large moved 10 barriers by 0.05 eV on average (1.5% of their mean, but 45% of the smallest), and their binding energies by up to 7%, though the cases that depend most on the k-mesh weren't among them. In 4 cases VASP, on the same structures, differed by up to 0.02 eV in the barrier (at most 8%) and up to 0.13 eV in the binding energy (29% of that one).", "definitions": "A minimum counts if the guest has pulled none of the sheet's atoms from its place and lies within 3.6 Å of the defect's axis, or else only where no other was found. A landing is the lowest such one that an atom dropped from that side relaxed into, which can lie within the sheet, or at which the proposed paths stopped at over 2.1 Å from the middle on that side, if the way from there has the same top. A barrier is the path's top over that landing, so it leaves out the energy to get away again afterwards. The binding energy is the free atom's and the empty sheet's, less that of the deepest minimum that counts, which needn't lie on the path. A height is over the sheet's middle plane, as that lies about the atom. The solid metal is hcp Zr.", "doubts": ["Some of these results are doubtful; see the notes after them."], "empty_sheet": {"cell": "Hf16Se31", "unstrained_lattice_constant_A": 3.755, "faces_are_alike": false, "widest_straight_channel_radius_to_the_nuclei_A": 2.09, "cell_moment_muB": {"r²SCAN+rVV10": 0.0, "HSE06+rVV10": 0.0, "rev-vdW-DF2": 0.0, "RPBE": 0.0}, "highest_filled_and_lowest_empty_level_from_the_upper_vacuum_eV": {"r²SCAN+rVV10": [-4.99, -4.84], "HSE06+rVV10": [-5.04, -4.71]}, "about": "This is the lowest form that was found from starts near the plain cut. One whose atoms have hopped to other sites could be lower.", "largest_move_as_the_opening_relaxed_A": 0.43}, "free_atom_moment_muB": {"r²SCAN+rVV10": 4.0, "HSE06+rVV10": 4.0, "rev-vdW-DF2": 2.0, "RPBE": 2.0}, "outcome": "A trap lies on the path, out of which the atom has to climb about 1.7 eV in r²SCAN+rVV10, more than the barrier from above. On the way from below the atom meets a trap, out of which it has to climb about 2.0 eV in r²SCAN+rVV10, more than the barrier from that side. In r²SCAN+rVV10 the cell's moment is 2 μB at the upper landing and 0 at the top, so the barrier assumes that the spin changes freely on the way.", "energies": {"barrier_from_above_eV": {"r²SCAN+rVV10": 1.98, "HSE06+rVV10": 1.92, "rev-vdW-DF2": 1.46, "RPBE": 1.56}, "barrier_from_below_eV": {"r²SCAN+rVV10": 2.03, "HSE06+rVV10": 2.1, "rev-vdW-DF2": 1.65, "RPBE": 1.74}, "binding_energy_eV": {"r²SCAN+rVV10": 4.8, "HSE06+rVV10": 5.24, "rev-vdW-DF2": 5.22, "RPBE": 4.52}, "top_over_the_free_atom_eV": {"r²SCAN+rVV10": -2.77, "HSE06+rVV10": -3.14, "rev-vdW-DF2": -3.57, "RPBE": -2.78}, "deepest_minimum_over_the_solid_metal_eV": {"r²SCAN+rVV10": 1.16}, "top_over_the_solid_metal_eV": {"r²SCAN+rVV10": 3.19}, "deepest_minimum_over_an_adatom_on_the_perfect_sheet_eV": {"r²SCAN+rVV10": -0.32, "HSE06+rVV10": -0.48, "rev-vdW-DF2": -0.09, "RPBE": -0.13}, "top_over_an_adatom_on_the_perfect_sheet_eV": {"r²SCAN+rVV10": 1.71, "HSE06+rVV10": 1.62, "rev-vdW-DF2": 1.56, "RPBE": 1.61}}, "agreement": {"barrier_from_above": "The 4 functionals span 0.52 eV (26% of r²SCAN+rVV10's value), and agree on the sign.", "binding_energy": "The 4 functionals span 0.72 eV (15% of r²SCAN+rVV10's value), and agree on the sign.", "top_over_the_free_atom": "The 4 functionals span 0.80 eV (29% of r²SCAN+rVV10's value), and agree on the sign."}, "landing_from_above": {"height_A": 2.26, "nearest_neighbours_A": {"Se": [2.66, 2.66], "Hf": [2.95, 2.95, 3.59]}, "guest_hirshfeld_moment_muB": 1.06, "guest_bader_charge_e": 0.74, "largest_move_of_a_sheet_atom_A": 0.54, "cell_moment_muB": {"r²SCAN+rVV10": 2.0, "HSE06+rVV10": 2.0, "rev-vdW-DF2": 0.0, "RPBE": 0.0}, "highest_filled_and_lowest_empty_level_from_the_upper_vacuum_eV": {"r²SCAN+rVV10": [-4.81, -4.5], "HSE06+rVV10": [-4.95, -4.37]}}, "landing_from_below": {"height_A": -2.26, "nearest_neighbours_A": {"Se": [2.53, 2.53, 2.53], "Hf": [3.11, 3.11, 3.11]}, "guest_hirshfeld_moment_muB": 0.0, "guest_bader_charge_e": 1.06, "largest_move_of_a_sheet_atom_A": 0.41, "cell_moment_muB": {"r²SCAN+rVV10": 0.0, "HSE06+rVV10": 0.0, "rev-vdW-DF2": 0.0, "RPBE": 0.0}, "highest_filled_and_lowest_empty_level_from_the_upper_vacuum_eV": {"r²SCAN+rVV10": [-5.36, -4.97], "HSE06+rVV10": [-5.5, -4.86]}}, "top_of_the_path": {"height_A": 0.04, "nearest_neighbours_A": {"Se": [2.51, 2.58, 2.71, 2.85], "Hf": [3.03, 3.04, 3.15]}, "guest_hirshfeld_moment_muB": 0.45, "guest_bader_charge_e": 1.48, "sheet_bonds_opened": ["Hf–Se from 2.64 to 5.35 Å"], "sheet_bonds_made": ["Hf–Se from 4.40 to 2.75 Å"], "largest_move_of_a_sheet_atom_A": 1.94, "cell_moment_muB": {"r²SCAN+rVV10": 0.0, "HSE06+rVV10": 0.0, "rev-vdW-DF2": 0.0, "RPBE": 0.0}, "about_the_moments": "On the finer k-mesh r²SCAN+rVV10 gives the cell 0.91 μB, so these moments, and the splitting of any levels, come partly from the coarser one.", "highest_filled_and_lowest_empty_level_from_the_upper_vacuum_eV": {"r²SCAN+rVV10": [-4.83, -4.68], "HSE06+rVV10": [-4.91, -4.58]}, "energy_of_bending_the_sheet_alone_eV": 4.01}, "lower_minimum_away_from_the_opening": {"under_the_deepest_that_counts_eV": 0.25, "height_A": -2.51, "from_the_axis_A": 3.8, "nearest_neighbours_A": {"Se": [2.53, 2.55, 2.56], "Hf": [3.04, 3.2, 3.21]}}, "path": {"about": "From above to below, in r²SCAN+rVV10, without the finer mesh. Energies count from the landing from above, and the images' include the smearing's entropy.", "steps": [{"minimum_eV": 0.0, "height_A": 2.26, "nearest_neighbours_A": {"Se": [2.66, 2.66], "Hf": [2.95, 2.95, 3.59]}}, {"hop": "climbed", "top_eV": 1.26, "images_height_A": [2.26, 1.73, 1.52, 1.25, 0.85, 0.52, 0.36], "images_eV": [0.0, 0.2, 0.12, 0.82, 1.16, 1.26, 1.09], "images_cell_moment_muB": [2.0, 0.0, 2.0, 2.0, 2.0, 2.0, 0.0], "its_dips_relaxed": [{"minimum_eV": 0.05, "height_A": 1.52, "nearest_neighbours_A": {"Se": [2.62, 2.62, 2.82], "Hf": [3.0, 3.0, 3.33]}}]}, {"minimum_eV": 1.09, "height_A": 0.36, "nearest_neighbours_A": {"Se": [2.58, 2.75, 2.81, 2.92], "Hf": [2.83, 2.93, 3.41, 3.43]}}, {"hop": "climbed", "top_eV": 1.45, "images_height_A": [0.36, 0.53, 0.5, 0.04, -0.46, -1.31, -1.36], "images_eV": [1.09, 1.09, 1.21, 1.45, 1.19, 0.85, 0.79], "images_cell_moment_muB": [0.0, 0.0, 0.0, 0.0, 2.0, 2.0, 2.0]}, {"minimum_eV": 0.79, "height_A": -1.36, "nearest_neighbours_A": {"Se": [2.56, 2.57, 2.71, 2.75, 2.94], "Hf": [2.98, 3.1, 3.3]}}, {"hop": "climbed", "top_eV": 0.89, "images_height_A": [-1.36, -1.43, -1.47, -1.53, -1.67, -2.19, -2.51], "images_eV": [0.79, 0.89, 0.86, 0.81, 0.59, 0.18, -0.54], "images_cell_moment_muB": [2.0, 2.0, 2.0, 0.0, 0.0, 0.0, 0.0]}, {"minimum_eV": -0.54, "height_A": -2.51, "nearest_neighbours_A": {"Se": [2.53, 2.55, 2.56], "Hf": [3.04, 3.2, 3.21]}}, {"hop": "climbed", "top_eV": 1.13, "images_height_A": [-2.51, -2.51, -2.44, -2.23, -2.26, -2.12, -1.99, -2.14, -2.26], "images_eV": [-0.54, -0.32, 0.56, 1.13, 0.93, 1.12, 0.83, 0.16, -0.3], "images_cell_moment_muB": [0, 0, 0, 0, 0, 0, 0, 0, 0], "its_dips_relaxed": [{"minimum_eV": 0.91, "height_A": -2.26, "nearest_neighbours_A": {"Se": [2.51, 2.63, 2.64], "Hf": [2.76, 3.34]}}]}, {"minimum_eV": -0.3, "height_A": -2.26, "nearest_neighbours_A": {"Se": [2.53, 2.53, 2.53], "Hf": [3.11, 3.11, 3.11]}}], "crosses_this_far_from_the_axis_A": 1.8, "higher_paths_tops_eV": [1.49, 1.64]}, "structures": {"about": "Cartesian positions in Å, from r²SCAN+rVV10, of the guest and of 24 of the sheet's atoms about its way.", "cell": [[15.019, 0.0, 0.0], [-7.51, 13.007, 0.0], [0.0, 0.0, 17.0]], "empty": ["Hf -2.17 1.26 -0.26", "Se -1.81 -1.05 -1.49", "Hf -3.79 4.41 0.06", "Se -1.87 3.17 1.50", "Se -3.93 2.27 -1.70", "Hf 0.00 -2.51 -0.26", "Se 1.81 -3.20 1.50", "Se 0.00 -4.53 -1.70", "Hf 2.18 1.26 -0.26", "Se 3.68 0.04 1.50", "Se 1.81 -1.05 -1.49", "Hf 0.00 4.35 0.00", "Se 1.87 3.17 1.50", "Se 0.00 2.10 -1.49", "Hf 3.77 -2.18 0.00", "Se 3.93 2.27 -1.70", "Se -5.61 -3.24 1.57", "Hf -5.71 1.07 0.06", "Se -3.68 0.04 1.50", "Se -5.64 -1.08 -1.53", "Hf -1.92 -5.48 0.06", "Hf -3.77 -2.18 0.00", "Se -1.81 -3.20 1.50", "Se -3.75 -4.35 -1.53"], "landing_from_above": ["Zr -1.13 -0.65 1.98", "Hf -1.84 0.97 -0.38", "Se -2.00 -1.15 -1.99", "Hf -3.75 4.30 0.07", "Se -1.80 3.01 1.47", "Se -3.86 2.20 -1.61", "Hf -0.08 -2.07 -0.38", "Se 1.71 -3.06 1.47", "Se -0.02 -4.45 -1.60", "Hf 1.93 1.11 -0.17", "Se 3.62 0.01 1.55", "Se 1.95 -1.06 -1.69", "Hf -0.01 4.33 -0.01", "Se 1.82 3.13 1.55", "Se 0.05 2.22 -1.69", "Hf 3.74 -2.17 -0.01", "Se 3.81 2.20 -1.53", "Se -5.54 -3.20 1.57", "Hf -5.61 1.09 0.01", "Se -3.66 0.03 1.54", "Se -5.68 -1.07 -1.53", "Hf -1.86 -5.40 0.01", "Hf -3.65 -2.11 -0.12", "Se -1.81 -3.18 1.54", "Se -3.76 -4.38 -1.53"], "landing_from_below": ["Zr 0.00 0.00 -2.41", "Hf -1.96 1.13 -0.27", "Se -2.11 -1.22 -1.71", "Hf -3.73 4.36 0.04", "Se -1.86 3.12 1.51", "Se -3.82 2.21 -1.65", "Hf 0.00 -2.26 -0.28", "Se 1.77 -3.17 1.50", "Se 0.00 -4.41 -1.66", "Hf 1.96 1.13 -0.27", "Se 3.63 0.06 1.50", "Se 2.11 -1.22 -1.72", "Hf 0.00 4.37 0.05", "Se 1.87 3.11 1.50", "Se 0.00 2.44 -1.71", "Hf 3.78 -2.18 0.04", "Se 3.82 2.21 -1.66", "Se -5.61 -3.24 1.66", "Hf -5.64 1.05 0.04", "Se -3.63 0.05 1.50", "Se -5.68 -1.10 -1.51", "Hf -1.91 -5.41 0.04", "Hf -3.79 -2.18 0.05", "Se -1.77 -3.17 1.50", "Se -3.79 -4.37 -1.51"], "top_of_the_path": ["Zr -1.78 -0.37 -0.25", "Hf -2.92 2.12 1.31", "Se -1.96 -1.59 -2.43", "Hf -3.69 4.67 0.12", "Se -2.02 4.19 2.45", "Se -3.54 2.10 -1.25", "Hf 0.15 -2.60 -0.93", "Se 1.70 -3.18 1.10", "Se 0.06 -4.81 -2.10", "Hf 2.18 1.20 0.20", "Se 3.79 -0.10 1.60", "Se 1.86 -0.74 -1.62", "Hf -0.05 4.47 0.67", "Se 2.07 3.28 1.88", "Se -0.45 1.79 0.19", "Hf 3.75 -2.18 -0.21", "Se 3.77 2.25 -1.44", "Se -5.59 -3.26 1.33", "Hf -5.61 0.92 -0.13", "Se -3.86 -0.33 1.48", "Se -5.75 -1.06 -1.87", "Hf -1.80 -5.51 -0.26", "Hf -3.99 -2.43 -0.57", "Se -1.74 -2.97 0.90", "Se -3.81 -4.67 -1.85"]}, "notes_on_the_results": {"doubts": ["The finer k-mesh moved r²SCAN+rVV10's barrier from 1.45 to 1.98 eV, so it probably depends on the cell's size too."]}, "run_times": ["relaxation with r²SCAN+rVV10 in our DFT code (3 atoms): 8 s on 8 vCPUs (AMD EPYC).", "starting structures, relaxed by the learned potential PET-MAD-S 1.6 (47 atoms): 27 s on 4 vCPUs (AMD EPYC).", "r²SCAN+rVV10 relaxations in our DFT code, with searches for lower electronic states, 38 runs (47 to 48 atoms): 92 to 1,709 s each on 16 vCPUs (AMD EPYC, AMD EPYC 9755, Intel Xeon).", "a search for resting places and paths, by the learned potential PET-MAD-S 1.6 (48 atoms): 859 s on 8 vCPUs (AMD EPYC).", "r²SCAN+rVV10 climbing elastic band in our DFT code, with a search for lower electronic states at its top, 13 runs (48 atoms): 262 to 5,142 s each on 16 vCPUs (AMD EPYC, AMD EPYC 9755, Intel Xeon).", "single points in our DFT code, with searches for lower electronic states, by r²SCAN+rVV10, rev-vdW-DF2, RPBE, 5 runs (1 to 48 atoms): 116 to 1,594 s each on 16 vCPUs (AMD EPYC, AMD EPYC 9755).", "HSE06+rVV10 single point in our DFT code, started from r²SCAN+rVV10's, with searches for lower electronic states, 3 runs (48 atoms): 33 to 52 s each on one H100.", "single points in our DFT code, with searches for lower electronic states, by r²SCAN+rVV10 (47 atoms): 508 s on 16 vCPUs (Intel Xeon).", "HSE06+rVV10 single point in our DFT code, started from r²SCAN+rVV10's, with searches for lower electronic states, 2 runs (1 to 47 atoms): 15 to 49 s each on one H200.", "r²SCAN+rVV10 single points of the free atom in our DFT code, from 2 starts of its spin, with searches for lower electronic states (1 atoms): 251 s on 8 vCPUs (Intel Xeon).", "rev-vdW-DF2 single points of the free atom in our DFT code, from 2 starts of its spin, with searches for lower electronic states (1 atoms): 97 s on 8 vCPUs (AMD EPYC).", "RPBE single points of the free atom in our DFT code, from 2 starts of its spin, with searches for lower electronic states (1 atoms): 145 s on 8 vCPUs (Intel Xeon).", "HSE06+rVV10 single points of the free atom in our DFT code, from 2 starts of its spin, with searches for lower electronic states (1 atoms): 185 s on 8 vCPUs (AMD EPYC).", "r²SCAN+rVV10 relaxation of the solid metal in our DFT code (2 atoms): 18 s on 8 vCPUs (Intel Xeon)."]}